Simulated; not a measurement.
{"formula": "GaRhO4", "space_group": "P2_1/c", "property": "band gap", "method": {"name": "HSE06, without phonons or spin–orbit coupling", "program": "dft", "known_error": "In our one test on a magnet of a 4d or 5d metal HSE06's gap was about 2 eV wider than the measured one, and in 44 magnetic insulators of 3d metals it missed by 0.7 eV on average."}, "notes": ["Whether the gap is direct is judged in the zone of the magnetic cell, which is twice as large as the crystal's primitive cell and folds its bands.", "An atomic sphere holds only a third to three quarters of a 4d or 5d ion's spin.", "The remaining notes are on the crystal's structure and ground state.", "Without a U, r²SCAN can turn an insulating oxide or halide with moments into a metal.", "r²SCAN can give a metal moments that are too large, or that the real one lacks, and can choose the wrong order."], "caution": "Some of these results are doubtful; see the notes after them.", "structure": {"cell": {"a": 5.465, "b": 4.495, "c": 5.409, "beta": 112.3}, "sites": [["Ga", "2a", 0, 0, 0], ["Rh", "2d", 0.5, 0, 0.5], ["O", "4e", 0.155, 0.1909, 0.3477], ["O", "4e", 0.3497, 0.7023, 0.6571]], "relaxed_in": "r²SCAN", "starting_structure": "a calculated one from the Alexandria database"}, "values": {"band_gap_eV": 0.97, "gap_type": "indirect, but nearly direct", "least_direct_gap_eV": 0.99, "sizes_of_the_largest_moments_within_atomic_spheres_μB": {"Rh": 0.82, "O": 0.2}}, "ground_state": {"method": "r²SCAN", "program": "dft", "energy_above_hull_meV_per_atom": 96, "band_gap_eV": 0.0, "magnetic_order": "antiferromagnetic"}, "notes_on_the_results": {"notes": ["HSE06 can hold up moments and open a false gap in a compound of a 4d or 5d metal that is really a metal, as many ruthenates and molybdates are.", "The structure was relaxed as a metal's, since r²SCAN leaves it no gap.", "The remaining notes are on the crystal's structure and ground state.", "The ground state leaves out spin–orbit coupling, which is strong on Rh, and can change or remove the moments, and with them the order and any gap."]}, "run_times": {"this_property": ["HSE06 single point with band energies, 3 runs (24 atoms, 64 k-points, spin-polarised): from 57 s to 3.6 min (both of those: bands at 2 k-points) on 16 vCPUs, summing to 5.7 min.", "PBEsol+U single point, 6 runs (24 atoms, 12 k-points, spin-polarised): 8 to 11 s each on 4 vCPUs (Intel Xeon), summing to 57 s.", "PBEsol+U search for the lowest filling of the orbitals (24 atoms, 12 k-points, spin-polarised, light settings): 79 s on 4 vCPUs (Intel Xeon).", "Together these used 1.7 vCPU-hours."]}}